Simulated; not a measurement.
{"formula": "YMgAu2Al2", "space_group": "P-3m1", "property": "plasma frequency and Fermi velocity", "method": {"name": "r²SCAN", "program": "The DFT code and BoltzTraP2 26.3.1", "known_error": "In our tests on 28 metals, its plasma frequencies missed the measured ones by 13% in the median and were mostly too high, most of all in the magnets Fe and FeSn, at 1.7 and 2.6 times the measured."}, "notes": ["BoltzTraP2 interpolated the bands from 572 irreducible k-points. The sums over the Fermi surface are at 300 K, without spin–orbit coupling. The plasma frequency is Drude's, unscreened. All electrons are taken to have one mean free path λ, which isn't calculated. Correlations that make electrons heavier are left out."], "values": {"plasma_frequency_eV": 5.57, "rms_fermi_velocity_1e5_m_per_s": 7.1, "resistivity_times_mean_free_path_1e-16_ohm_m2": 11.9, "lowest_plasma_frequency_eV": 4.53, "highest_plasma_frequency_eV": 6.02, "resistivity_times_mean_free_path_along_best_axis_1e-16_ohm_m2": 10.5, "resistivity_times_mean_free_path_along_worst_axis_1e-16_ohm_m2": 16.3}, "structure": {"cell": {"a": 4.424, "c": 6.861}, "sites": [["Y", "1a", 0, 0, 0], ["Mg", "1b", 0, 0, 0.5], ["Au", "2d", "1/3", "2/3", 0.2804], ["Al", "2d", "1/3", "2/3", 0.7038]], "relaxed_in": "r²SCAN", "starting_structure": "a calculated one from the Alexandria database"}, "ground_state": {"method": "r²SCAN", "program": "dft", "energy_above_hull_meV_per_atom": 21, "magnetic_order": "none"}, "notes_on_the_results": {"notes": ["The plasma frequency is 6.02 eV in the ab plane and 4.53 along c, with a root mean square of 5.57. On their own k-mesh, these sums have 0.46 states per eV and atom at the Fermi level.", "The resistivity times λ is 10.5 × 10⁻¹⁶ Ω m² in the ab plane and 16.3 along c, with a harmonic mean of 11.9."]}, "run_times": {"this_property": ["r²SCAN single point with band energies, 2 runs (6 atoms, 450 k-points): 10 s (bands at 82 k-points) and 17 s (bands at 238 k-points) on 4 vCPUs (AMD EPYC).", "r²SCAN single point with band energies, 3 runs (6 atoms, 450 k-points): from 7 s (bands at 320 k-points) to 9 s (bands at 572 k-points) on 16 vCPUs (AMD EPYC), summing to 25 s.", "BoltzTraP2, band interpolation and Boltzmann transport, 3 runs (6 atoms, 5 bands): from 13 s (82 irreducible k-points) to 20 s (572 irreducible k-points) on 4 vCPUs (AMD EPYC), summing to 51 s.", "Together these used 12 vCPU-minutes."]}}